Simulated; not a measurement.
{"formula": "In2SnO5", "space_group": "Cmcm", "property": "self-trapping of a carrier as a small polaron", "of": {"carrier": "electron"}, "method": {"name": "r²SCAN supercell at one k-point, searched from several distortions in PBEsol, with the carrier's self-interaction avoided by taking its energy from an orbital of the distorted, neutral cell and its forces from a run with a twentieth of it", "program": "VASP 6.6.1, with our DFT code for the permittivities", "known_error": "In 34 cases in oxides and halides, of which only three were free holes, it agreed with measurement on whether a carrier traps itself."}, "notes": ["A starting distortion around a single atom was calculated for In and Sn, and for no other element.", "Only a few of the crystal's bonds and sites were distorted, so a trap elsewhere isn't ruled out.", "The values leave out spin–orbit coupling.", "The remaining notes are on the crystal's structure and ground state.", "The gap of an oxide of Zn, Cd, In or tetravalent Sn in r²SCAN is often half the real one."], "structure": {"cell": {"a": 4.019, "b": 10.726, "c": 10.5}, "sites": [["Sn", "4c", 0, 0.182, 0.25], ["In", "8f", 0, 0.1379, 0.5668], ["O", "4c", 0, 0.7451, 0.25], ["O", "8f", 0, 0.0503, 0.1158], ["O", "8f", 0, 0.2995, 0.0866]], "relaxed_in": "r²SCAN", "starting_structure": "a guess, made by putting other elements into a known structure and scaling its cell"}, "values": {"trapping_energy_eV": 0.0}, "ground_state": {"method": "r²SCAN", "program": "our DFT code", "energy_above_hull_meV_per_atom": 58, "magnetic_order": "none"}, "notes_on_the_results": {"notes": ["The supercell has 80 atoms, and its images lie 10.5 Å apart. In that cell, at one mean-value k-point, away from Γ, VASP relaxed three starting distortions with PBEsol, in which none bound the electron, and then the likeliest of them with r²SCAN. In r²SCAN, at that k-point, the undistorted cell's lowest empty orbital is 46% on O, 35% on In and 18% on Sn, counting only what lies within spheres about the atoms, which would miss much of it if it is s-like.", "No self-trapped electron was found. From the likeliest starting structure it spread too far to count as localised in both functionals, even when the forces that it exerts on the atoms were artificially increased. So the trapping energy is given as 0. A large polaron, wider than the cell, isn't ruled out."]}, "run_times": {"this_property": ["Our DFT code, r²SCAN single point (16 atoms, 48 k-points): 8 s on 4 vCPUs (AMD EPYC).", "Our DFT code, r²SCAN DFPT Γ-point phonons, permittivity and Born charges with their ground state (16 atoms, 80 k-points, further k-points of its own for the field's response): 72 s on 16 vCPUs (AMD EPYC).", "pydefect, finite-size charge corrections: 3 s on 4 vCPUs (AMD EPYC)."]}}